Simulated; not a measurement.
{"property": "cleavage", "host": "NiAl", "host_structure": "B2", "plane": "(3 1 1)", "series": ["The cleavage of B2 NiAl", "The cleavage of B2 crystals on (3 1 1)"], "definition": "The work of separation is the energy to part the crystal at a cut, per unit area, and so is the sum of the two new faces' energies. The rigid one moves the two sides apart with no atom relaxed, and the traction is its slope with the opening. The cut is the one with the lowest relaxed work that was found in the plane's own cell, and the lowest work also counts any wider cell that was searched. Griffith's toughness is the stress intensity at which a sharp mode-I crack on this plane releases the lowest work, by anisotropic elasticity in plane strain. It is given as a range over the directions of the crack's front. It leaves out lattice trapping and plastic flow, so a ductile metal's real toughness is far higher. The z axis is the plane's normal, so a slab's upper face is (3 1 1).", "method": "r²SCAN in VASP 6.6.1 (a patched build), on 36 atoms that are 15.5 Å thick, in a cell of 4.05 × 7.01 Å at 73°, with about 12.5 Å of vacuum once they're apart. The learned potential PET-MAD ranked 2 cuts of the plane's own cell, and searched the lowest for other forms, in 116 relaxations from shakes and bursts of heat. No wider cell was searched. r²SCAN then relaxed the starts that are listed, and every value and structure here is DFT's. No atom was added or removed, and a reconstruction of a longer period would be missed. Proposed forms in which a layer peels off were left out, since in a metastable crystal they begin another phase. So were clean faces on which the search's heat or hard shakes had put an atom on another element's site, or sunk one metal below another, which takes diffusion. The slab's middle, with 10 of its atoms, was held as in the crystal. The rest was relaxed on 32 k-points, and the energy is on 72 k-points, with Methfessel–Paxton smearing of 0.2 eV and, where its faces differ, a dipole correction. A relaxation had that only if the slab has a gap and its two vacuum levels differ by over 1 eV. The closed cell has the same points in the plane, and its cut was opened by lengthening its third vector, with fewer points along that as it opens, which can move the curve's tail by up to 3% of the work. All values are from plane waves to 600 eV and the PAW datasets Ni_sv_GW and Al. Stresses were corrected for the basis's Pulay stress. Moments, parallel on each face, were tried on any d elements among the atoms that lose bonds. A magnetic state is given if it's over 4 meV lower, so where moments are just setting in, a traction can be too high by a few per cent of the peak. PBEsol, RPBE and r²SCAN+rVV10 repeated the key energies, and the traction at r²SCAN's peak, as single points on its structures, strained to their own lattices, but for r²SCAN+rVV10, which is on r²SCAN's. The other functionals had the starting moments of r²SCAN's magnetic states, and tried no others. Bader's charges are from critic2. Neighbours are listed out to 3.02 Å, or to 1.22 times the nearest one's distance if that is more, and gaps are those on the k-mesh. There is no spin–orbit coupling, zero-point motion or temperature.", "known_errors": "The main method missed its check against published measurements, most of them taken from abstracts or at second hand: Griffith's toughness was off by 64% (1.3 MPa√m) at the median of 12 measured planes of metallic crystals, and too low in 9, as plastic flow adds to the real one, and the order was right in 60% of the pairs whose measurements differ by over 30%. The plane of lowest toughness was one that is seen to cleave most readily in 36 of 47 crystals. In a sample of planes, a finer k-mesh or a thicker slab moved the work by under 1%, but by 3% where a face reconstructs deeply. Single points in a second code, our DFT code, on the same structures gave most works within 2%, and all within about 4%. With dispersion a slab still attracts its images: twice the vacuum raised such functionals' works by up to 0.013 J/m², which is 3% of a layered crystal's. A harder search of the wider cells was then added wherever a wider form competes, except in metallic elements, but such a plane may have a still lower one. The traction is that of the cut of the lowest rigid work, and on the learned potential another cut's peak is over 10% lower in 4% of planes.", "rigid_work_of_separation_J_per_m2": {"r2SCAN": 4.98, "PBEsol": 5.01, "RPBE": 4.03, "r2SCAN+rVV10": 5.48}, "relaxed_work_of_separation_J_per_m2": {"r2SCAN": 4.71, "PBEsol": 4.75, "RPBE": 3.82, "r2SCAN+rVV10": 5.21}, "agreement_on_the_lowest_work": "The methods span 1.39 J/m², or 30% of their mean size.", "peak_traction_GPa": {"r2SCAN": 29.0, "PBEsol": 27.4, "RPBE": 23.3, "r2SCAN+rVV10": 29.7}, "agreement_on_the_traction": "The methods span 6.4 GPa, or 23% of their mean size.", "opening_at_the_peak_r2SCAN_ang": 0.65, "Griffith_toughness_r2SCAN_MPa_sqrt_m": [1.02, 1.08], "stiffness_along_the_normal_r2SCAN_GPa": 291, "cut": {"bonds_broken_in_the_cell": "12 Ni–Al of 2.48 Å, 5 Al–Al of 2.86 Å, 5 Ni–Ni of 2.86 Å", "outermost_atoms": "1 Ni on the upper face and 1 Al on the lower", "gap_between_its_atomic_planes_ang": 0.43, "bonds_broken_per_nm2": 81.1, "rigid_work_per_broken_bond_r2SCAN_eV": 0.38}, "perfect_crystal_r2SCAN": {"space_group": "Pm-3m (221)", "conventional_cell_to_which_the_indices_refer": {"a_ang": 2.86}, "atoms": [{"element": "Al", "neighbours_ang": "8 Ni at 2.477, 6 Al at 2.860", "bader_charge_e": 1.86}, {"element": "Ni", "neighbours_ang": "8 Al at 2.477, 6 Ni at 2.860", "bader_charge_e": -1.86}]}, "rigid_opening_r2SCAN": {"columns": ["opening_ang", "energy_J_per_m2", "traction_GPa"], "rows": ["0 | 0.0 | 0.03", "0.15 | 0.12 | 14.5", "0.3 | 0.406 | 22.8", "0.45 | 0.782 | 27.1", "0.6 | 1.2 | 28.5", "0.65 | 1.343 | 29.0", "0.8 | 1.765 | 27.9", "1.05 | 2.422 | 24.3", "1.4 | 3.193 | 19.1", "1.9 | 3.958 | 12.1", "2.6 | 4.544 | 5.51", "3.6 | 4.862 | 1.7", "apart | 4.98 | –"]}, "starts_on_the_coarser_mesh_r2SCAN": [{"start": "the rigid cut", "work_J_per_m2": 4.71, "ended": "as the one given"}, {"start": "the rigid cut", "cut": {"bonds_broken_in_the_cell": "14 Ni–Al of 2.48 Å, 5 Al–Al of 2.86 Å, 5 Ni–Ni of 2.86 Å", "outermost_atoms": "1 Ni on the upper face and 1 Al on the lower", "shape": "the sides interlock by 0.43 Å"}, "work_J_per_m2": 5.39}, {"start": "a shake of the best", "work_J_per_m2": 4.71}], "relaxed_slab_r2SCAN": {"work_function_eV": {"upper_face": 4.42, "lower_face": 4.25}, "outermost_atoms_of_the_upper_face": [{"element": "Ni", "depth_ang": 0.0, "moved_outwards_ang": -0.18, "moved_sideways_ang": 0.06, "neighbours_ang": "1 Al at 2.314, 2 Al at 2.357, 1 Al at 2.474, 1 Ni at 2.749, 2 Ni at 2.837", "bader_charge_e": -1.46}, {"element": "Al", "depth_ang": 0.29, "moved_outwards_ang": -0.04, "moved_sideways_ang": 0.04, "neighbours_ang": "3 Ni at 2.457, 2 Ni at 2.471, 2 Al at 2.800, 1 Al at 2.858", "bader_charge_e": 1.37}, {"element": "Ni", "depth_ang": 0.78, "moved_outwards_ang": -0.09, "moved_sideways_ang": 0.06, "neighbours_ang": "1 Al at 2.382, 2 Al at 2.435, 1 Al at 2.468, 1 Al at 2.503, 2 Ni at 2.789, 1 Ni at 2.823, 2 Ni at 2.837", "bader_charge_e": -1.27}, {"element": "Al", "depth_ang": 1.01, "moved_outwards_ang": 0.1, "moved_sideways_ang": 0.01, "neighbours_ang": "2 Ni at 2.357, 2 Ni at 2.503, 3 Ni at 2.551, 2 Al at 2.800, 2 Al at 2.914, 1 Al at 2.947", "bader_charge_e": 1.73}, {"element": "Ni", "depth_ang": 1.53, "moved_outwards_ang": 0.02, "moved_sideways_ang": 0.0, "neighbours_ang": "1 Al at 2.437, 2 Al at 2.459, 1 Al at 2.471, 3 Al at 2.498, 2 Ni at 2.789, 3 Ni at 2.885", "bader_charge_e": -1.7}], "outermost_atoms_of_the_lower_face": [{"element": "Al", "depth_ang": 0.0, "moved_outwards_ang": -0.13, "moved_sideways_ang": 0.03, "neighbours_ang": "3 Ni at 2.377, 1 Ni at 2.398, 1 Al at 2.782, 2 Al at 2.858", "bader_charge_e": 1.23}, {"element": "Ni", "depth_ang": 0.49, "moved_outwards_ang": -0.19, "moved_sideways_ang": 0.09, "neighbours_ang": "1 Al at 2.331, 2 Al at 2.360, 1 Al at 2.379, 1 Al at 2.497, 1 Ni at 2.718, 2 Ni at 2.758", "bader_charge_e": -1.79}, {"element": "Al", "depth_ang": 0.7, "moved_outwards_ang": 0.03, "moved_sideways_ang": 0.04, "neighbours_ang": "1 Ni at 2.463, 1 Ni at 2.487, 1 Ni at 2.497, 2 Ni at 2.509, 2 Al at 2.817, 2 Al at 2.858, 1 Al at 2.895", "bader_charge_e": 1.33}, {"element": "Ni", "depth_ang": 1.11, "moved_outwards_ang": 0.05, "moved_sideways_ang": 0.02, "neighbours_ang": "2 Al at 2.376, 2 Al at 2.487, 1 Al at 2.499, 2 Al at 2.540, 2 Ni at 2.758, 2 Ni at 2.872, 1 Ni at 2.923", "bader_charge_e": -1.69}, {"element": "Al", "depth_ang": 1.49, "moved_outwards_ang": 0.1, "moved_sideways_ang": 0.0, "neighbours_ang": "2 Ni at 2.360, 1 Ni at 2.487, 1 Ni at 2.499, 2 Ni at 2.525, 1 Ni at 2.565, 2 Al at 2.817, 2 Al at 2.919, 1 Al at 2.950", "bader_charge_e": 1.77}], "structure": {"cell_ang": [[4.045, 0.0, 0.0], [2.023, 6.708, 0.0], [0.0, 0.0, 27.6]], "atoms_ang": ["Al -4.045 2.465 6.381", "Ni 2.023 -1.915 6.868", "Al -2.023 0.573 7.085", "Ni 4.045 -3.683 7.494", "Al 0.000 -1.224 7.870", "Ni 6.068 -5.496 8.425", "Al 2.023 -3.060 8.899", "Ni 8.091 -7.312 9.249", "Al 4.045 -4.873 9.691", "Ni 10.113 -9.137 10.134", "Al 6.068 -6.711 10.555", "Ni 12.136 -10.976 11.023", "Al 8.091 -8.527 11.426", "Ni 14.158 -12.807 11.856", "Al 10.113 -10.367 12.287", "Ni 16.181 -14.636 12.718", "Al 12.136 -12.197 13.150", "Ni 18.204 -16.466 13.581", "Al 14.158 -14.026 14.012", "Ni 20.226 -18.295 14.443", "Al 16.181 -15.856 14.875", "Ni 22.249 -20.125 15.306", "Al 18.204 -17.686 15.737", "Ni 24.272 -21.958 16.150", "Al 20.226 -19.517 16.594", "Ni 26.294 -23.789 17.020", "Al 22.249 -21.358 17.482", "Ni 28.317 -25.640 17.889", "Al 24.272 -23.170 18.310", "Ni 30.339 -27.432 18.728", "Al 26.294 -24.959 19.190", "Ni 32.362 -29.272 19.639", "Al 28.317 -26.823 20.153", "Ni 34.385 -31.039 20.390", "Al 30.339 -28.619 20.876", "Ni 36.407 -32.871 21.166"]}}, "run_times": ["r²SCAN relaxation of the crystal, in VASP (2 atoms): 230 s on 16 vCPUs (AMD EPYC).", "a search of cuts and their faces on the learned potential PET-MAD, 2 runs (36 atoms): 318 to 343 s each on 16 vCPUs (Intel Xeon).", "r²SCAN relaxation of a slab, in VASP, 2 runs (36 atoms): 7,638 to 10,010 s each on 32 vCPUs (AMD EPYC).", "r²SCAN trial of moments, in VASP (36 atoms): 3,030 s on 32 vCPUs (Intel Xeon).", "r²SCAN relaxation of a slab, from a shake, in VASP (36 atoms): 3,834 s on 32 vCPUs (AMD EPYC).", "r²SCAN single point of a slab, in VASP, 4 runs (36 atoms): 1,048 to 5,399 s each on 32 vCPUs (AMD EPYC, Intel Xeon).", "r²SCAN single point of the closed cell, in VASP (36 atoms): 840 s on 32 vCPUs (Intel Xeon).", "r²SCAN single point of a partly opened cut, in VASP, 11 runs (36 atoms): 1,269 to 3,056 s each on 32 vCPUs (AMD EPYC, Intel Xeon).", "PBEsol relaxation of the crystal, in VASP (2 atoms): 21 s on 16 vCPUs (AMD EPYC).", "PBEsol single point of the closed cell, in VASP (36 atoms): 714 s on 32 vCPUs (Intel Xeon).", "PBEsol single point of a slab, in VASP, 2 runs (36 atoms): 1,139 to 1,573 s each on 32 vCPUs (AMD EPYC).", "PBEsol single point of a partly opened cut, in VASP (36 atoms): 1,173 s on 32 vCPUs (AMD EPYC).", "RPBE relaxation of the crystal, in VASP (2 atoms): 35 s on 16 vCPUs (AMD EPYC).", "RPBE single point of the closed cell, in VASP (36 atoms): 1,524 s on 32 vCPUs (AMD EPYC).", "RPBE single point of a slab, in VASP, 2 runs (36 atoms): 1,410 to 1,651 s each on 32 vCPUs (AMD EPYC, Intel Xeon).", "RPBE single point of a partly opened cut, in VASP (36 atoms): 1,217 s on 32 vCPUs (AMD EPYC).", "r²SCAN+rVV10 single point of the closed cell, in VASP (36 atoms): 1,187 s on 32 vCPUs (AMD EPYC).", "r²SCAN+rVV10 single point of a slab, in VASP, 2 runs (36 atoms): 2,246 to 2,545 s each on 32 vCPUs (AMD EPYC).", "r²SCAN+rVV10 single point of a partly opened cut, in VASP (36 atoms): 1,709 s on 32 vCPUs (AMD EPYC).", "r²SCAN phonons and stiffness of the unstrained crystal, in VASP (32 atoms): 2,996 s on 32 vCPUs (AMD EPYC)."]}